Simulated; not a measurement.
{"material": "amorphous Si₇₅Zr₂₅ oxynitride with 14% N", "nominal_atomic_percent": {"N": 9.12, "O": 56.03, "Si": 26.14, "Zr": 8.71}, "how_its_cells_were_made": "The learned potential PET-MAD-S 1.6 cooled 6 melts of about 100 atoms (starting temperature 3800 to 4500 K) at 83 to 99 K/ps, with its pressure corrected to DFT's, to 45% of their starting temperature, and then to 300 K in a few ps. VASP, in r²SCAN+rVV10 without spin, then relaxed each glass's atoms and volume at 0 K. Springs kept the hot anions from pairing. So fast a quench leaves more disorder than a real glass has, and the composition may really crystallise or unmix.", "cell": "Number 6 of 6. One cell's values scatter about the glass's.", "atoms_in_the_cell": {"N": 8, "O": 54, "Si": 25, "Zr": 8}, "structure": {"method": "A learned potential's quench, last relaxed in r²SCAN+rVV10 by our DFT code.", "cubic_cell_side_angstrom": 10.749, "positions_angstrom": {"N": [[7.47, 3.72, 0.17], [1.87, 6.96, 4.38], [8.46, 8.59, 7.56], [3.92, 0.73, 6.09], [5.15, 0.14, 8.42], [1.79, 4.34, 10.38], [1.03, 0.74, 6.34], [9.99, 5.84, 4.28]], "O": [[2.45, 7.98, 9.48], [1.99, 8.78, 1.83], [0.09, 8.37, 6.01], [9.4, 2.02, 6.75], [1.14, 2.49, 8.38], [10.35, 1.78, 4.33], [8.3, 3.84, 5.04], [0.57, 6.61, 0.53], [1.44, 4.12, 4.53], [0.53, 6.56, 8.56], [2.39, 7.83, 6.93], [3.63, 3.64, 3.18], [8.37, 5.56, 1.75], [8.39, 5.96, 6.49], [8.52, 8.22, 4.88], [10.68, 0.08, 8.74], [9.92, 7.98, 2.63], [5.15, 5.13, 9.87], [7.73, 10.11, 2.75], [5.25, 10.73, 3.78], [5.7, 4.03, 4.87], [2.58, 0.37, 8.47], [3.96, 2.63, 8.09], [2.86, 5.52, 8.15], [6.92, 9.58, 9.76], [10.29, 4.16, 1.01], [6.03, 2.85, 2.44], [4.13, 9.6, 0.21], [0.32, 0.04, 2.42], [7.94, 0.97, 8.65], [6.2, 7.5, 6.71], [9.39, 5.62, 9.94], [9.31, 10.48, 5.69], [5.01, 7.73, 9.35], [1.54, 5.42, 2.39], [7.41, 7.15, 3.18], [7.14, 3.23, 7.28], [9.18, 10.37, 0.58], [9.16, 1.72, 2.11], [7.24, 6.53, 8.85], [3.72, 6.97, 0.8], [10.04, 8.39, 10.16], [5.6, 5.36, 2.57], [6.54, 1.7, 5.33], [7.0, 1.07, 0.88], [2.27, 9.58, 4.91], [5.05, 2.27, 10.74], [6.23, 9.98, 5.91], [6.49, 6.92, 0.61], [10.52, 4.55, 6.67], [1.1, 2.62, 2.38], [4.86, 8.09, 3.34], [9.28, 3.25, 8.96], [2.42, 1.5, 4.15]], "Si": [[9.04, 7.17, 3.68], [10.21, 1.08, 5.76], [2.18, 2.99, 3.58], [9.34, 8.94, 6.11], [2.14, 6.95, 8.25], [10.44, 6.86, 9.96], [8.28, 0.42, 1.68], [5.23, 3.94, 3.31], [6.42, 2.69, 0.84], [8.8, 4.6, 0.48], [3.76, 8.12, 10.42], [10.65, 1.55, 2.76], [1.12, 0.91, 8.05], [0.95, 5.0, 0.9], [3.91, 1.05, 7.78], [8.37, 2.36, 7.97], [6.91, 3.23, 5.65], [9.35, 4.95, 5.64], [1.64, 8.18, 5.53], [0.97, 5.59, 3.97], [5.41, 0.54, 5.27], [2.4, 0.42, 5.35], [7.61, 7.02, 7.35], [5.99, 6.47, 9.87], [6.88, 6.15, 1.97]], "Zr": [[3.57, 4.05, 9.42], [0.13, 9.1, 1.38], [0.21, 4.17, 8.61], [6.13, 9.21, 7.87], [6.44, 9.09, 3.95], [3.13, 7.47, 2.67], [8.93, 10.04, 9.29], [5.45, 0.21, 10.39]]}}, "density": {"method": "The volume that VASP's r²SCAN+rVV10 gave after the learned potential's quench.", "known_error": "It was 4% from the measured density (root mean square) in 45 oxide glasses and dense films.", "g_per_cm3": 3.22}, "thermal_conductivity": {"method": "Calculated by the harmonic theory of Allen and Feldman, in r²SCAN+rVV10 without spin, by our plane-wave PAW DFT code. That relaxed the cell's atoms again at its volume, to 0.003 eV/Å, and found its force constants by perturbation theory, at 500 eV and Γ. They were interpolated to 4×4×4 wavevectors, with the long-ranged forces of the Born charges. A mode's diffusivity sums its couplings to the others by the heat flux, and we gave that sum's delta function a Gaussian's standard deviation of 1.5 meV, which is four spacings of the lower half of the modes. The modes have Bose–Einstein statistics, and the structure is frozen at every temperature. Anharmonicity, the long free paths of sound waves, any electrons' heat and a film's interfaces are left out.", "known_error": "It usually reads low, and it failed its check on films. For about 55 bulk oxide glasses at room temperature, it gave a median 0.8 of the measured value, and 0.65 to 1.1 for eight in ten. About a quarter of those were measured as diffusivities, which we multiplied by our own heat capacities. For 19 oxide and nitride films the median was 0.8 too, but that range was 0.5 to 1.6, and it predicted the changes between one laboratory's films no better than assuming none. In–Zn and In–Ga–Zn oxides read 0.45 to 0.75, and no oxide of Hf or Zr could be checked. Other temperatures are nearly unchecked, and the cold values can be much lower still, as Si₃N₄'s was at 100 K.", "at_300_k_w_per_m_k": 0.88, "along_x_y_and_z_at_300_k_w_per_m_k": [0.945, 0.88, 0.815], "by_temperature_w_per_m_k": {"100 K": 0.425, "150 K": 0.598, "200 K": 0.721, "250 K": 0.811, "300 K": 0.88, "400 K": 0.976, "500 K": 1.04, "600 K": 1.08}}, "dielectric_response": {"method": "Perturbation theory in r²SCAN+rVV10 by our DFT code, on a shifted 2×2×2 mesh, with the ions' part from the harmonic modes at Γ. One soft mode can dominate that part in a cell.", "known_error": "These weren't themselves checked against measurements. In 356 oxide cells both constants were a median 2% above those of a method in VASP, whose static constant erred by about 25% against measured oxides. That one was 1.6 to 1.8 times too high for five of nine films with much La or Zr, and only 0.4 to 0.6 of the four highest measured constants, those of Nb₂O₅, SrTa₂O₆, LaLuO₃ and a bismuth borate.", "electronic_dielectric_constant": 3.03, "static_dielectric_constant": 7.69, "mean_born_charges_e": {"N": -2.3, "O": -1.92, "Si": 3.43, "Zr": 4.57}}, "run_times": ["r²SCAN+rVV10 relaxation, perturbation theory with a field and Allen–Feldman sums in our DFT code (95 atoms): 390 s on 16 vCPUs (AMD EPYC)."]}